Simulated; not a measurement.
{"formula": "FeRh4ZnGa2", "space_group": "P4/mmm", "property": "optical response and colour of a metal", "method": {"name": "r²SCAN", "program": "dft", "known_error": "In our tests on 21 metals, its reflectance near 633 nm missed the measured one by 4 percentage points in the median, but by 19 to 28 in copper, TiN and AuAl₂, and in an earlier test by 38 in VN."}, "notes": ["The spectrum is that of independent particles, without local fields or spin–orbit coupling. The free electrons' damping isn't calculated, but taken as 0.1 eV. The transitions between bands are smeared by 0.1 eV, and their lifetimes, which would smooth peaks and dips, are left out.", "A reflectance is a flat surface's at normal incidence, and the colour is that of its mirror reflection in daylight. They and ε are means over polarisations. The film is free-standing and has that mean ε, and the sunlight is AM1.5G. The sphere is far smaller than the wavelength, and a value for a range is a mean over photon energy.", "These are the figures of the magnetic order that is given, and can change much with that order. The plasma energy and colour can be far off if the moments are false.", "The lowest plasmon is taken as the first energy at which ε₁ rises through zero with an ε₂ under 2, or under 5 if that zero is sharp. The strongest peak of energy loss can lie far higher. Over 8 eV ε₁ often grazes zero, so the plasmon can be many eV wide, and another zero could have counted. Its energy hasn't been tested against measurement.", "The remaining notes are on the crystal's structure and ground state.", "r²SCAN can give a metal moments that are too large, or that the real one lacks, and can choose the wrong order."], "structure": {"cell": {"a": 4.227, "c": 5.98}, "sites": [["Fe", "1a", 0, 0, 0], ["Rh", "4i", 0, 0.5, 0.2484], ["Zn", "1d", 0.5, 0.5, 0.5], ["Ga", "1b", 0, 0, 0.5], ["Ga", "1c", 0.5, 0.5, 0]], "relaxed_in": "r²SCAN", "starting_structure": "a calculated one from the Open Quantum Materials Database"}, "values": {"unscreened_plasma_energy_of_free_electrons_eV": 4.37, "least_unscreened_plasma_energy_over_polarisations_eV": 4.08, "polarisation_of_plasmon_and_onset": "none, as they are those of the mean ε", "lowest_plasmon_eV": 14.5, "interband_onset_eV": null, "reflectance_percent": {"450 nm": 54, "550 nm": 55, "633 nm": 54, "650 nm": 53}, "permittivity_at_633_nm": {"ε1": 8.0, "ε2": 26}, "interband_ε2": {"0.5 eV": 20, "0.75 eV": 24, "1 eV": 19, "1.25 eV": 23, "1.5 eV": 24, "2 eV": 26, "3 eV": 17, "5 eV": 5.5}, "colour_CIELAB": {"L*": 79, "a*": 0, "b*": 1, "C*": 1}, "sunlight_absorbed_by_an_opaque_piece_percent": 45, "daylight_through_a_10_nm_film_percent": 18, "width_of_hyperbolic_range_eV": 0.0, "absorption_of_a_small_sphere_in_water_um2_per_um3": {"400 to 700 nm": 12, "700 to 1350 nm": 4.8}, "mean_interband_ε2_from_800_to_2500_nm": 22}, "ground_state": {"method": "r²SCAN", "program": "dft", "energy_above_hull_meV_per_atom": 0, "magnetic_order": "ferromagnetic"}, "notes_on_the_results": {"notes": ["The free electrons' plasma energy is 4.37 eV (4.5 across c and 4.1 along c). The mean ε₁ first rises through zero at 0.89 eV, but with an ε₂ of 22 that is too damped to count as a plasmon. The lowest zero that is sharp, or has little loss, is the plasmon at 14.50 eV.", "Up to 8 eV, the mean ε₂ of the transitions between bands has local peaks of 25 at 0.7 eV, 26 at 2.0 eV and 6.8 at 6.3 eV. It is already over 1 at 0.3 eV, the lowest energy that is looked at, so no onset is given. A clear window, in which it stays under 1 just above the plasmon, is looked for only where the plasmon lies under 5 eV.", "Between 0.5 and 5 eV, a small sphere of it in water absorbs with its most prominent peak at 4.86 eV, where its cross-section for each volume is 71 μm² per μm³ and ε is −0.73 + 5.6i for the polarisation that absorbs most. The sphere's plasmon needs ε₁ near −3.5 and a small ε₂.", "From 2.57 eV to 2.85 eV, ε₁ is negative for one polarisation and positive for another, and that is the widest of several such stretches. But to count as hyperbolic it has to be larger in size than ε₂ in both, and no such range is 0.05 eV wide. Within that stretch it comes nearest at 2.68 eV, where ε is −1.7 + 21i across c and 1.5 + 19i along c."]}, "run_times": {"this_property": ["r²SCAN single point with independent-particle optics (8 atoms, 810 k-points, 405-point k-mesh for the optics, 125 bands, k·p interpolation between the k-points, spin-polarised): 2.1 min on 4 vCPUs (AMD EPYC)."]}}